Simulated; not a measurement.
{"formula": "Pt", "space_group": "I4/mmm", "property": "optical response and colour of a metal", "method": {"name": "r²SCAN", "program": "our DFT code", "known_error": "In our tests on 21 metals, its reflectance near 633 nm missed the measured one by 4 percentage points in the median, but by 19 to 28 in copper, TiN and AuAl₂, and in an earlier test by 38 in VN."}, "notes": ["The spectrum is that of independent particles, without local fields or spin–orbit coupling. The free electrons' damping isn't calculated, but taken as 0.1 eV. The transitions between bands are smeared by 0.1 eV, and their lifetimes, which would smooth peaks and dips, are left out.", "A reflectance is a flat surface's at normal incidence, and the colour is that of its mirror reflection in daylight. They and ε are means over polarisations. The film is free-standing and has that mean ε, and the sunlight is AM1.5G. The sphere is far smaller than the wavelength, and a value for a range is a mean over photon energy.", "The lowest plasmon is taken as the first energy at which ε₁ rises through zero with an ε₂ under 2, or under 5 if that zero is sharp."], "caution": "The crystal's structure or ground state is in some doubt; see the notes after the results.", "values": {"unscreened_plasma_energy_of_free_electrons_eV": 6.06, "least_unscreened_plasma_energy_over_polarisations_eV": 5.93, "polarisation_of_plasmon_and_onset": "none, as they are those of the mean ε", "lowest_plasmon_eV": null, "interband_onset_eV": null, "reflectance_percent": {"450 nm": 69, "550 nm": 74, "633 nm": 75, "650 nm": 76}, "permittivity_at_633_nm": {"ε1": -22, "ε2": 25}, "interband_ε2": {"0.5 eV": 173, "0.75 eV": 95, "1 eV": 66, "1.25 eV": 44, "1.5 eV": 33, "2 eV": 24, "3 eV": 12, "5 eV": 4.9}, "plasmonic_quality_−ε1/ε2_at_633_nm": 0.88, "colour_CIELAB": {"L*": 89, "a*": -1, "b*": 4, "C*": 4}, "sunlight_absorbed_by_an_opaque_piece_percent": 22, "daylight_through_a_10_nm_film_percent": 16, "width_of_hyperbolic_range_eV": 0.0, "absorption_of_a_small_sphere_in_water_um2_per_um3": {"400 to 700 nm": 11, "700 to 1350 nm": 2.1}, "mean_interband_ε2_from_800_to_2500_nm": 73}, "measured": ["Measured on Pt (Fm-3m): plasma energy 5.1 eV."], "structure": {"cell": {"a": 8.2, "c": 3.873}, "sites": [["Pt", "8h", 0.34, 0.34, 0], ["Pt", "8i", 0.3249, 0, 0]], "relaxed_in": "r²SCAN", "starting_structure": "a calculated one from the Alexandria database"}, "ground_state": {"method": "r²SCAN", "program": "our DFT code", "energy_above_hull_meV_per_atom": 79, "magnetic_order": "none"}, "repeats": [{"of": "a metal's optical spectrum", "report": ["Where the record gives no value, any figure that this repeat has for it isn't a value either.", "Optical spectrum by independent particles, in VASP with r²SCAN, on the structure that r²SCAN relaxed in our DFT code, without local fields or spin–orbit coupling. It takes from our DFT code what the highest bands add to ε₁. The free electrons' damping isn't calculated, but taken as 0.1 eV. VASP smears the transitions by 0.25 eV, against 0.1 in our DFT code, so more of the lowest ones' absorption can show at 0.5 eV.", "The free electrons' plasma energy is 6.05 eV (5.8 across c and 6.5 along c). The plasmon is given for light polarised along c, where the crystal conducts best. That polarisation's ε₁ first rises through zero at 8.37 eV, but with an ε₂ of 3.4 that is too damped to count as a plasmon. With such a loss a zero counts only if its width is under a fifth of its energy, and this one's width is more than that energy. That polarisation has no plasmon up to 24 eV.", "The transitions between bands give a mean ε₂ of 219 at 0.5 eV, 67 at 1 eV, 24 at 2 eV, 12 at 3 eV and 5.0 at 5 eV. For light polarised along c, their ε₂ is already over 1 at 0.3 eV, the lowest energy that is looked at, so no onset is given.", "At 633 nm (1.96 eV) the mean ε is −23 + 25i, so that −ε₁/ε₂ is 0.93, and a flat surface reflects 76%, as a mean over polarisations. By axis it reflects 75% across c and 79% along c, a contrast of 4 points.", "It reflects 70% at 450 nm, 75% at 550 nm and 77% at 650 nm. In daylight that is a lightness L* of 90, with a* = −1 (red is positive and green negative) and b* = 4 (yellow is positive and blue negative), for a chroma of 4.", "An opaque piece absorbs 21% of sunlight (AM1.5G), and a free film 10 nm thick, with its ε averaged over directions, would pass 16% of daylight.", "A sphere of it in water, far smaller than the wavelength, has a cross-section for absorption, in μm² for each μm³, of 11 from 400 to 700 nm and 2.0 from 700 to 1350 nm, as means over photon energy. It has no strong, clear peak between 0.5 and 5 eV, but rises to 107 by 5 eV. The sphere's plasmon needs ε₁ near −3.5 and a small ε₂.", "From 800 to 2500 nm the transitions between bands give a mean ε₂ of 82. Within that range their ε₂ is 219 at 0.5 eV, 107 at 0.75 eV, 67 at 1 eV, 47 at 1.25 eV and 35 at 1.5 eV.", "From 7.80 eV to 8 eV, the highest that is looked at, ε₁ is negative for one polarisation and positive for another. But to count as hyperbolic it has to be larger in size than ε₂ in both, and no such range is 0.05 eV wide. Within that stretch it comes nearest at 7.99 eV, where ε is 0.14 + 3.5i across c and −0.19 + 3.5i along c.", "These values are from the mean of the spectra on several k-meshes, whose plasma energies are 5.8, 6.1 and 6.2 eV."]}], "notes_on_the_results": {"notes": ["The free electrons' plasma energy is 6.06 eV (5.9 across c and 6.3 along c). The mean ε₁ first rises through zero at 7.85 eV, but with an ε₂ of 3.5 that is too damped to count as a plasmon. With such a loss a zero counts only if its width is under a fifth of its energy, and this one's width is 6.21 eV. The mean ε has no plasmon up to 24 eV.", "The mean ε₂ of the transitions between bands is already over 1 at 0.3 eV, the lowest energy that is looked at, so no onset is given.", "At 633 nm, depending on the polarisation, it reflects 74% across c and 79% along c, a contrast of 5 points.", "The absorption of a small sphere of it in water has no strong, clear peak between 0.5 and 5 eV, but rises to 107 μm² per μm³ by 5 eV. The sphere's plasmon needs ε₁ near −3.5 and a small ε₂.", "From 7.63 eV to 8 eV, the highest that is looked at, ε₁ is negative for one polarisation and positive for another, and that is the widest of several such stretches. But to count as hyperbolic it has to be larger in size than ε₂ in both, and no such range is 0.05 eV wide. Within that stretch it comes nearest at 7.91 eV, where ε is 0.20 + 3.6i across c and −0.20 + 3.5i along c.", "The remaining notes are on the crystal's structure and ground state.", "Another structure of this formula, a measured one (COD 4334349) in space group Fm-3m, lies 78 meV per atom below the crystal."]}, "run_times": {"this_property": ["Our DFT code, r²SCAN single point with independent-particle optics (8 atoms, 648 k-points, 157 bands, k·p interpolation between the k-points): 3.5 min on 4 vCPUs (Intel Xeon)."]}}